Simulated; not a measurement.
{"material": "amorphous Hf₀.₆Ge₀.₄O₂ on GaN", "family": "amorphous insulators on GaN and silicon carbide", "design": {"channel": "GaN", "host": "Hf", "guest": "Ge", "share": 0.4, "nitrogen": 0}, "what": "one cell of amorphous Hf₀.₆Ge₀.₄O₂", "formula": "Hf21Ge14O70", "method": "Quenched from the melt with the learned potential PET-MAD, which also gave the vibrations, and relaxed with its cell in r²SCAN (our DFT code). The gap with vibrations is from one snapshot, so its difference from the gap at rest is noisy. A gap is at Γ. It passes over one filled level for every 20 anions, and up to as many empty ones that are spread over fewer than ten atoms. The optical permittivity is from r²SCAN in VASP.", "check_against_measurements": {"summary": "Barriers for holes were compared with 18 photoemission values from three groups, mostly of simple oxides on GaN. A change of insulator within one group's values was 0.63 eV off, against 1.03 eV for predicting no change, but among the metal oxides alone it was hardly better than predicting no change. Barriers for electrons failed the same check (1.6 eV off, no better than no change), and oxynitrides, the interface's own dipole and the other properties are unchecked.", "properties": {"barrier for holes": {"bar": "missed, with an error in a change of 0.63 eV, where 0.5 was allowed and predicting no change gives 1.03", "least_change_taken_as_resolved": "0.65 eV"}}, "failed": {"barrier for electrons": "an error in a change of 1.63 eV, against a bar of 0.50 and 1.60 for predicting no change"}}, "known_limit": "Against 12 measured cases on GaN and SiC, ten of this method's conduction edges were within about 0.8 eV, as often high as low. MgO's was about 3 eV too low, and that of an oxide of Al and Ti 1.5 eV too high. So a change in the barrier for electrons between insulators was no better than predicting none.", "caveats": ["By our own rule, a cell is partly crystallised if its cations' strongest Bragg peak is over half a perfect crystal's. Glassy ones have 0.15 to 0.4 of it, and some lie between.", "The hybrid's gaps of these glasses can miss those of real films by about 2 eV either way. Silica's is 9.9 eV against a measured 8.9 (Afanas'ev and Stesmans, 2000), and MgO's barriers on GaN are 2.3 eV for holes and 0.1 for electrons, against a measured 1.2 and 2.8 (Supardan and colleagues, 2019)."], "quench_ps": 14.4, "partly_crystallised": false, "density_g_cm3": 6.89, "optical_permittivity_zz": 3.581, "gap_ev": {"r2scan": 4.208, "hse06": 5.334, "dielectric_dependent_pbe0": 6.388, "dielectric_dependent_pbe0_with_vibrations": 6.124}, "cations": {"Ge": {"anions_around": 4.5, "median_bond_angstrom": 1.778}, "Hf": {"anions_around": 6.238, "median_bond_angstrom": 2.125}}, "largest_force_left_ev_angstrom": 0.052, "structure_from_learned_potential": {"lattice_angstrom": [[11.36, 0.0, 0.0], [0.0, 11.36, 0.0], [0.0, 0.0, 11.36]], "sites_fractional": [["O", 0.6504, 0.5211, 0.8874], ["Ge", 0.3476, 0.8956, 0.836], ["Hf", 0.002, 0.5893, 0.9256], ["O", 0.8879, 0.4228, 0.9296], ["Ge", 0.254, 0.4523, 0.7999], ["O", 0.3438, 0.3242, 0.4801], ["O", 0.3832, 0.7782, 0.9239], ["Ge", 0.6993, 0.1466, 0.5275], ["O", 0.2683, 0.8631, 0.7118], ["O", 0.0558, 0.221, 0.956], ["Hf", 0.9554, 0.3042, 0.3454], ["O", 0.4301, 0.9641, 0.0978], ["O", 0.8943, 0.2762, 0.1661], ["Hf", 0.7331, 0.7293, 0.992], ["O", 0.4953, 0.9142, 0.7388], ["O", 0.8947, 0.7438, 0.0843], ["O", 0.3057, 0.8038, 0.2254], ["O", 0.1208, 0.4879, 0.8597], ["O", 0.0852, 0.7309, 0.8744], ["Hf", 0.1461, 0.501, 0.5127], ["O", 0.656, 0.1206, 0.12], ["O", 0.3042, 0.8662, 0.4671], ["Hf", 0.1894, 0.7455, 0.3711], ["O", 0.8791, 0.0795, 0.0815], ["O", 0.7468, 0.9016, 0.0123], ["O", 0.0575, 0.3399, 0.483], ["O", 0.9329, 0.1079, 0.7938], ["Hf", 0.9113, 0.62, 0.228], ["O", 0.183, 0.6708, 0.5239], ["O", 0.9852, 0.3213, 0.7331], ["O", 0.0535, 0.0894, 0.5449], ["Hf", 0.6546, 0.8522, 0.6706], ["Hf", 0.4834, 0.6316, 0.9256], ["Hf", 0.8965, 0.3906, 0.5957], ["O", 0.3733, 0.5418, 0.8238], ["O", 0.9575, 0.928, 0.9414], ["O", 0.0462, 0.5603, 0.0908], ["O", 0.8263, 0.1858, 0.6077], ["Hf", 0.5021, 0.8199, 0.2114], ["O", 0.768, 0.4653, 0.6886], ["Hf", 0.1908, 0.9601, 0.5897], ["O", 0.4385, 0.2498, 0.0228], ["O", 0.2733, 0.418, 0.0871], ["O", 0.1128, 0.2913, 0.2263], ["O", 0.6886, 0.6775, 0.6257], ["O", 0.8734, 0.9153, 0.3181], ["Hf", 0.8998, 0.9095, 0.1359], ["Ge", 0.4218, 0.383, 0.1017], ["O", 0.4981, 0.9598, 0.3393], ["O", 0.6696, 0.8409, 0.4842], ["Hf", 0.2201, 0.1515, 0.8918], ["Ge", 0.9365, 0.2739, 0.8667], ["O", 0.87, 0.9702, 0.5363], ["O", 0.5196, 0.7016, 0.3317], ["Hf", 0.5152, 0.0986, 0.0242], ["Hf", 0.3041, 0.2388, 0.6279], ["O", 0.7804, 0.9184, 0.7601], ["Ge", 0.7258, 0.5946, 0.7574], ["O", 0.2821, 0.2999, 0.8244], ["O", 0.8406, 0.6532, 0.8526], ["Hf", 0.8063, 0.0247, 0.8976], ["Hf", 0.2515, 0.9532, 0.139], ["O", 0.6262, 0.0421, 0.624], ["O", 0.0411, 0.9262, 0.7045], ["O", 0.5939, 0.2481, 0.495], ["Hf", 0.0487, 0.1532, 0.1371], ["Ge", 0.0707, 0.8791, 0.8503], ["O", 0.2092, 0.5468, 0.3381], ["O", 0.2701, 0.0424, 0.2844], ["Ge", 0.7455, 0.4523, 0.9943], ["O", 0.6174, 0.0801, 0.8723], ["O", 0.3193, 0.0817, 0.5229], ["Hf", 0.1484, 0.4614, 0.1982], ["Ge", 0.9764, 0.9972, 0.4182], ["O", 0.9913, 0.534, 0.5793], ["Ge", 0.5225, 0.0722, 0.7464], ["Ge", 0.9366, 0.062, 0.6464], ["Ge", 0.716, 0.9301, 0.3646], ["O", 0.4843, 0.5117, 0.0496], ["O", 0.217, 0.1209, 0.0679], ["O", 0.0945, 0.8986, 0.4374], ["O", 0.2066, 0.1092, 0.7179], ["Ge", 0.7741, 0.215, 0.0921], ["O", 0.0376, 0.7225, 0.2853], ["O", 0.4687, 0.3549, 0.2442], ["Hf", 0.6447, 0.6526, 0.4391], ["O", 0.7182, 0.0813, 0.3887], ["O", 0.7825, 0.6344, 0.3425], ["O", 0.626, 0.7241, 0.8274], ["O", 0.201, 0.9467, 0.9173], ["Ge", 0.362, 0.9923, 0.3977], ["O", 0.5621, 0.5062, 0.4726], ["O", 0.7781, 0.571, 0.0857], ["O", 0.8204, 0.3454, 0.4403], ["O", 0.9814, 0.4721, 0.2888], ["O", 0.2384, 0.423, 0.6477], ["O", 0.4581, 0.2003, 0.6964], ["O", 0.6771, 0.8709, 0.2295], ["Hf", 0.4964, 0.3619, 0.4137], ["O", 0.0688, 0.9642, 0.1545], ["O", 0.6801, 0.3427, 0.0744], ["O", 0.8025, 0.2134, 0.9284], ["O", 0.9856, 0.1197, 0.3191], ["O", 0.5712, 0.7292, 0.0642], ["O", 0.3904, 0.0511, 0.8721]]}, "structure_after_r2scan": {"lattice_angstrom": [[10.7, -0.124, -0.078], [-0.124, 11.65, 0.488], [-0.078, 0.488, 11.4]], "sites_fractional": [["O", 0.6489, 0.5301, 0.8414], ["Ge", 0.3567, 0.9018, 0.8308], ["Hf", 0.0001, 0.5782, 0.9346], ["O", 0.8721, 0.4349, 0.9148], ["Ge", 0.2539, 0.4346, 0.8114], ["O", 0.3381, 0.3553, 0.4819], ["O", 0.385, 0.7826, 0.9288], ["Ge", 0.7219, 0.1727, 0.5209], ["O", 0.2629, 0.8662, 0.7157], ["O", 0.0551, 0.2389, 0.9792], ["Hf", 0.9923, 0.2697, 0.3607], ["O", 0.4294, 0.9655, 0.0928], ["O", 0.9057, 0.2496, 0.1827], ["Hf", 0.7598, 0.7545, 0.9675], ["O", 0.4977, 0.9305, 0.7365], ["O", 0.8571, 0.7482, 0.1391], ["O", 0.3091, 0.8048, 0.2224], ["O", 0.1139, 0.4696, 0.8745], ["O", 0.1015, 0.7154, 0.8881], ["Hf", 0.1951, 0.4946, 0.4887], ["O", 0.6556, 0.1209, 0.0915], ["O", 0.3115, 0.9017, 0.4655], ["Hf", 0.2014, 0.7757, 0.3787], ["O", 0.8893, 0.069, 0.08], ["O", 0.7154, 0.9108, 0.0238], ["O", 0.094, 0.3073, 0.5068], ["O", 0.9694, 0.0803, 0.827], ["Hf", 0.9244, 0.6062, 0.2461], ["O", 0.2515, 0.6566, 0.4924], ["O", 0.0, 0.3093, 0.7452], ["O", 0.0128, 0.0661, 0.552], ["Hf", 0.6651, 0.8691, 0.6586], ["Hf", 0.4932, 0.6435, 0.908], ["Hf", 0.9274, 0.378, 0.5936], ["O", 0.3701, 0.5354, 0.839], ["O", 0.9169, 0.8703, 0.9422], ["O", 0.0487, 0.5622, 0.1027], ["O", 0.8225, 0.1643, 0.6486], ["Hf", 0.5105, 0.813, 0.1679], ["O", 0.8024, 0.4739, 0.6644], ["Hf", 0.1808, 0.9679, 0.5922], ["O", 0.4473, 0.2633, 0.0289], ["O", 0.3027, 0.4437, 0.0792], ["O", 0.1388, 0.2702, 0.2355], ["O", 0.7007, 0.6949, 0.6204], ["O", 0.8549, 0.8912, 0.3451], ["Hf", 0.857, 0.909, 0.1729], ["Ge", 0.4516, 0.3892, 0.1006], ["O", 0.4923, 0.0573, 0.349], ["O", 0.6138, 0.8565, 0.4814], ["Hf", 0.161, 0.1312, 0.8752], ["Ge", 0.9427, 0.3056, 0.8849], ["O", 0.8336, 0.9339, 0.5702], ["O", 0.5285, 0.7134, 0.309], ["Hf", 0.4946, 0.1095, 0.0039], ["Hf", 0.27, 0.2501, 0.6212], ["O", 0.7758, 0.9529, 0.7712], ["Ge", 0.7566, 0.5924, 0.7316], ["O", 0.2595, 0.2798, 0.8221], ["O", 0.8613, 0.6668, 0.8234], ["Hf", 0.7966, 0.0398, 0.9178], ["Hf", 0.2341, 0.9349, 0.1144], ["O", 0.6189, 0.0554, 0.6011], ["O", 0.0264, 0.906, 0.714], ["O", 0.6034, 0.2702, 0.4955], ["Hf", 0.0621, 0.1309, 0.1573], ["Ge", 0.0531, 0.8543, 0.8609], ["O", 0.2445, 0.5041, 0.3177], ["O", 0.2413, 0.0367, 0.2587], ["Ge", 0.7132, 0.4701, 0.9842], ["O", 0.6122, 0.1018, 0.8581], ["O", 0.2753, 0.1133, 0.4963], ["Hf", 0.1611, 0.4421, 0.1899], ["Ge", 0.9426, 0.9711, 0.4416], ["O", 0.0216, 0.5144, 0.5374], ["Ge", 0.5264, 0.0858, 0.724], ["Ge", 0.9102, 0.0277, 0.6801], ["Ge", 0.6289, 0.9751, 0.3735], ["O", 0.5456, 0.5002, 0.0263], ["O", 0.2134, 0.1036, 0.0487], ["O", 0.0782, 0.8807, 0.4655], ["O", 0.1897, 0.103, 0.7034], ["Ge", 0.7804, 0.2196, 0.0914], ["O", 0.0559, 0.6951, 0.3113], ["O", 0.4951, 0.3727, 0.247], ["Hf", 0.6459, 0.6711, 0.4369], ["O", 0.7399, 0.0858, 0.3989], ["O", 0.7847, 0.613, 0.3557], ["O", 0.6271, 0.752, 0.8243], ["O", 0.1761, 0.9351, 0.9264], ["Ge", 0.336, 0.0361, 0.384], ["O", 0.5565, 0.5292, 0.4807], ["O", 0.8024, 0.584, 0.038], ["O", 0.8414, 0.2907, 0.4596], ["O", 0.9902, 0.4398, 0.296], ["O", 0.2483, 0.4299, 0.6573], ["O", 0.4389, 0.2019, 0.677], ["O", 0.6478, 0.9149, 0.2379], ["Hf", 0.5023, 0.3871, 0.4167], ["O", 0.0541, 0.9364, 0.1636], ["O", 0.7001, 0.3509, 0.0852], ["O", 0.8067, 0.2224, 0.9297], ["O", 0.9923, 0.0918, 0.3307], ["O", 0.5854, 0.7147, 0.0521], ["O", 0.3723, 0.0491, 0.8678]]}, "run_times": ["r²SCAN and HSE06 on the channel's crystal in our DFT code (4 atoms): 11 s on 16 vCPUs (Intel Xeon).", "melt, quench and vibrations of the glass with PET-MAD, 6 runs (105 atoms): 2,201 to 2,334 s each on 4 vCPUs (AMD EPYC).", "r²SCAN relaxation of the glass in our DFT code, 6 runs (105 atoms): 218 to 777 s each on 16 vCPUs (AMD EPYC, Intel Xeon).", "levels of the glass in our DFT code, once with HSE06 and twice with dielectric-dependent PBE0, 6 runs (105 atoms): 454 to 1,635 s each on 16 vCPUs (AMD EPYC, Intel Xeon).", "melt and quench of the insulator on the channel with PET-MAD, 10 runs (288 atoms): 1,065 to 1,591 s each on 16 vCPUs (AMD EPYC).", "r²SCAN relaxation of the stack in our DFT code, 10 runs (378 atoms): 314 to 1,079 s each on 16 vCPUs (AMD EPYC, Intel Xeon)."]}